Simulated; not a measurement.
{"formula": "LiTlPdO4", "space_group": "Imma", "property": "band gap", "method": {"name": "HSE06, without phonons or spin–orbit coupling, but for the values that name the coupling", "program": "dft", "known_error": "We have no test on such crystals, and in our tests on nine compounds of Pd, Pt or Ir without moments, none an oxide, fluoride or chloride, HSE06 missed the measured gap by 0.3 eV on average, either way."}, "notes": ["The change that spin–orbit coupling makes to the gap is from HSE06 made self-consistent with it.", "Coordinates of k are in the reciprocal axes of the conventional cell."], "structure": {"cell": {"a": 6.088, "b": 6.641, "c": 9.099}, "sites": [["Li", "4e", 0, 0.25, 0.5896], ["Tl", "4a", 0, 0, 0], ["Pd", "4c", 0.25, 0.25, 0.25], ["O", "8h", 0, 0.0493, 0.2517], ["O", "8i", 0.2451, 0.25, 0.0296]], "relaxed_in": "r²SCAN", "starting_structure": "a calculated one from the Alexandria database"}, "values": {"band_gap_eV": 2.41, "gap_type": "indirect", "valence_top_at": "Γ", "conduction_bottom_at": "zone-boundary point k = (0, 0, 1)", "least_direct_gap_eV": 2.85, "least_direct_gap_at": "Γ", "band_gap_with_spin_orbit_eV": 2.4, "least_direct_gap_with_spin_orbit_eV": 2.84}, "ground_state": {"method": "r²SCAN", "program": "dft", "energy_above_hull_meV_per_atom": 78, "band_gap_eV": 1.29, "band_gap_with_spin_orbit_eV": 1.28, "magnetic_order": "none"}, "run_times": {"this_property": ["HSE06 single point with band energies, 2 runs (14 atoms): 9 s (3×3×3 k-mesh, bands at 1 k-point) and 35 s (75 k-points, bands at 6 k-points) on 16 vCPUs (Intel Xeon).", "HSE06+SOC single point with band energies (14 atoms, 3×3×3 k-mesh, bands at 1 k-point): 64 s on 16 vCPUs (Intel Xeon).", "Together these used 29 vCPU-minutes."]}}